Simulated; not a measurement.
{"formula": "ScZrFe2Ge2C", "space_group": "Cm", "property": "relaxed structure and formation energy", "method": {"name": "r²SCAN", "program": "dft", "known_error": "On magnetic metals in our tests, it missed measured formation enthalpies by 0.08 eV per atom and volumes by 2% on average. Its competing phases and elements may have used any of our builds. Put on one zero, their energies agreed within 0.13 meV per atom in nine of ten, but about one magnetic run in fifty ended in another state."}, "notes": ["A learned potential took the relaxation's first steps, and DFT finished it. No distortion of lower symmetry was looked for, except any that an order of spins or orbitals brings, so the crystal may be unstable against one.", "The hull is built from a list of measured and predicted phases of these elements, in the same method. Most of those were relaxed by a learned potential and then loosely by DFT, which in a few left the potential's cell as it was.", "In our tests the cohesive energies of 22 transition metals missed by 0.4 eV per atom on average, and a compound carries its elements' errors in proportion.", "The states at the Fermi level are averaged over about 0.1 eV.", "A label such as Fe1 counts that element's sites, in the structure's order.", "Our list of phases has no other structure of this formula, so none was compared.", "r²SCAN puts the magnetic metals Cr, Fe and Co too low in energy beside many of their compounds, so one that has been made can seem unstable, most of all where that element is among its competing phases. In our tests, the formation energies of CoSb, Co₂P, Zr₂Co, HfCo₂, FeGe, FeSi and Cr₃Si lay about 0.1 to 0.2 eV per atom above measured ones, but those of Pt's alloys with Cr or Fe (CrPt₃, FePt, FePt₃ and Fe₃Pt) lay about as far below.", "A non-collinear magnetic order, of which none was calculated, may be lower.", "r²SCAN can give a metal moments that are too large, or that the real one lacks, and can choose the wrong order."], "structure": {"cell": {"a": 10.312, "b": 3.621, "c": 6.66, "beta": 123.89}, "sites": [["Sc", "2a", 0, 0, 0], ["Zr", "2a", 0.121, 0, 0.5577], ["Fe", "2a", 0.3581, 0, 0.1983], ["Fe", "2a", 0.7638, 0, 0.3595], ["Ge", "2a", 0.4163, 0, 0.6215], ["Ge", "2a", 0.7047, 0, 0.9401], ["C", "2a", 0.5623, 0, 0.2845]], "relaxed_in": "r²SCAN", "before_relaxation": {"source": "a calculated one from the Open Quantum Materials Database", "space_group": "Cm", "cell": {"a": 10.301, "b": 3.78, "c": 6.495, "beta": 126.73}, "sites": [["Sc", "2a", 0, 0, 0], ["Zr", "2a", 0.1134, 0, 0.5669], ["Fe", "2a", 0.357, 0, 0.1929], ["Fe", "2a", 0.7549, 0, 0.3713], ["Ge", "2a", 0.4005, 0, 0.5964], ["Ge", "2a", 0.7132, 0, 0.9704], ["C", "2a", 0.5565, 0, 0.2842]]}}, "values": {"formation_energy_eV_per_atom": -0.527, "energy_above_hull_meV_per_atom": 52, "cohesive_energy_eV_per_atom": 5.44, "band_gap_eV": 0.0, "states_at_fermi_level_per_eV_per_atom": 0.34, "unenhanced_sommerfeld_coefficient_mJ_per_K2_per_mol_of_atoms": 0.8, "density_g_per_cm3": 6.52, "volume_Å3_per_atom": 14.74, "magnetic_order": "antiferromagnetic", "kind_of_order_is_decided_in_this_method": true, "net_moment_μB_per_formula_unit": 0.0, "dimensions_of_bonding": 3, "is_polar": true, "nearest_neighbours_Å": {"Fe–C": 1.85, "Fe–Ge": 2.39, "Zr–C": 2.39, "Sc–C": 2.43}, "neighbours": {"Sc": "2 C at 2.43 Å (96° apart), 5 Ge (2 at 2.82, 1 at 2.84 and 2 at 2.97 Å), 5 Fe (2 at 3.02, 2 at 3.05 and 1 at 3.15 Å) and 1 Zr at 3.19 Å", "Zr": "2 C at 2.39 Å (98° apart), 5 Ge (1 at 2.83, 2 at 2.84 and 2 at 2.99 Å), 5 Fe (2 at 3.02, 2 at 3.06 and 1 at 3.14 Å) and 1 Sc at 3.19 Å", "Fe1": "1 C at 1.85 Å, 3 Ge (2 at 2.39 and 1 at 2.53 Å), 2 Fe at 2.56 Å, 2 Zr at 3.02 Å and 3 Sc (2 at 3.05 and 1 at 3.15 Å)", "Fe2": "1 C at 1.85 Å, 3 Ge (2 at 2.39 and 1 at 2.50 Å), 2 Fe at 2.56 Å, 2 Sc at 3.02 Å and 3 Zr (2 at 3.06 and 1 at 3.14 Å)", "Ge1": "3 Fe (2 at 2.39 and 1 at 2.53 Å), 1 Ge at 2.51 Å, 2 Sc at 2.82 Å and 3 Zr (1 at 2.83 and 2 at 2.99 Å)", "Ge2": "3 Fe (2 at 2.39 and 1 at 2.50 Å), 1 Ge at 2.51 Å, 2 Zr at 2.84 Å and 3 Sc (1 at 2.84 and 2 at 2.97 Å)", "C": "2 Fe at 1.85 Å (178° apart), 2 Zr at 2.39 Å and 2 Sc at 2.43 Å [CFe₂Zr₂Sc₂ octahedron, angles 83 to 98°]"}, "shortest_distances_of_other_pairs_Å": {"Sc–Sc": 3.62, "Zr–Zr": 3.62}, "lowest_mixture_of_other_formulas": [{"formula": "ScFe6Ge4", "space_group": "R-3m", "share_of_atoms": 0.524, "formation_energy_eV_per_atom": -0.232, "structure_is_from": "OQMD"}, {"formula": "ZrC", "space_group": "Fm-3m", "share_of_atoms": 0.286, "formation_energy_eV_per_atom": -1.003, "structure_is_from": "the Materials Project"}, {"formula": "ScGe", "space_group": "Cmcm", "share_of_atoms": 0.191, "formation_energy_eV_per_atom": -0.895, "structure_is_from": "the Materials Project"}], "energy_above_that_mixture_meV_per_atom": 52}, "notes_on_the_results": {"notes": ["The formation energy is relative to hcp Sc (ferromagnetic in r²SCAN, unlike the real metal; the moments lower that metal by about 40 meV per Sc atom), ω-Zr (lower in r²SCAN than its usual form), ferromagnetic bcc Fe, diamond Ge and graphite."]}, "run_times": {"relaxation_and_ground_state": ["The learned potential PET-OMat, first guess at the structure, which DFT may not use (7 atoms): 14 s on 4 vCPUs (AMD EPYC).", "r²SCAN single point (7 atoms, 96 k-points, spin-polarised): 3.0 min on 4 vCPUs (AMD EPYC).", "r²SCAN relaxation, 4 runs: from 20 s (7 atoms, 360 k-points, 7 steps) to 40 s (7 atoms, 360 k-points, spin-polarised, 9 steps) on 16 vCPUs (AMD EPYC), summing to 2.3 min.", "r²SCAN single point (7 atoms, 432 k-points, light settings): 14 s on 4 vCPUs (AMD EPYC).", "r²SCAN single point, 27 runs (spin-polarised): from 11 s (7 atoms, 400 k-points, light settings) to 59 s (28 atoms, 144 k-points, light settings) on 16 vCPUs (AMD EPYC), summing to 10 min.", "r²SCAN single point with band energies (14 atoms, 540 k-points, bands at 327 k-points, spin-polarised): 92 s on 16 vCPUs (AMD EPYC).", "Together these used 4.0 vCPU-hours."]}}